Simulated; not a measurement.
{"formula": "CH5N5O6PbS", "space_group": "P-1", "property": "refractive index and optical absorption", "method": {"name": "r²SCAN+rVV10 by independent particles, moved to HSE06's gap, without excitons, local fields, phonons or spin–orbit coupling", "program": "dft", "known_error": "In our tests on 54 crystals with direct gaps over 1.2 eV, it missed the refractive index measured below the gap by 3% on average, while Abbe numbers were about a quarter too high, and absorption near the edge was often only half the measured."}, "notes": ["Local fields would lower the index and the absorption most for light polarised perpendicular to its chains. If p, d or f levels of Pb form a band edge, spin–orbit coupling mixes them, which can brighten a weak or forbidden transition, though not one that parity forbids.", "The onsets share the error of HSE06's gap. In our tests on 150 semiconductors to which it gave 1 to 4 eV, HSE06 missed the measured gap by 0.3 eV on average, and was up to about 1 eV too narrow in ionic ones.", "Coordinates of k are in the reciprocal axes of the conventional cell.", "The remaining notes are on the crystal's structure and ground state.", "The gap in r²SCAN+rVV10 is typically 20 to 30% too narrow, by our tests."], "values": {"refractive_index_at_long_wavelengths": 1.82, "electronic_permittivity": 3.33, "refractive_index_at_589_nm": 1.87, "refractive_index_at_589_nm_by_polarisation": {"at 26° from b": 1.76, "at 34° from c": 1.91, "at 38° from a": 1.93}, "birefringence_at_long_wavelengths": 0.155, "birefringence_at_589_nm": 0.166, "abbe_number": 26, "onset_of_direct_absorption_at_1_per_μm_eV": 4.13, "onset_above_band_gap_eV": 0.17, "onset_of_direct_absorption_at_10_per_μm_eV": 4.52, "direct_absorption_at_589_nm_per_μm": 0, "efficiency_of_an_ideal_solar_cell_0.5_μm_thick_by_direct_absorption_percent": 0.0}, "structure": {"cell": {"a": 5.226, "b": 7.063, "c": 12.339, "alpha": 75.2, "beta": 89.13, "gamma": 79.36}, "sites": [["Pb", "2i", 0.1538, 0.5018, 0.3141], ["C", "2i", -0.0023, 0.7892, 0.8519], ["N", "2i", 0.0047, 0.1658, 0.3464], ["N", "2i", 0.086, 0.8691, 0.7515], ["N", "2i", 0.0968, 0.8256, 0.9408], ["N", "2i", 0.3868, 0.2018, 0.551], ["N", "2i", 0.3925, 0.2952, 0.8106], ["H", "2i", 0.043, 0.7584, 0.0177], ["H", "2i", 0.1465, 0.8258, 0.6008], ["H", "2i", 0.1513, 0.05, 0.3824], ["H", "2i", 0.2254, 0.9187, 0.9336], ["H", "2i", 0.225, 0.9552, 0.7436], ["S", "2i", 0.2411, 0.3524, 0.1302], ["O", "2i", 0.1437, 0.2541, 0.546], ["O", "2i", 0.2023, 0.2128, 0.8422], ["O", "2i", 0.3511, 0.4601, 0.7353], ["O", "2i", 0.3844, 0.779, 0.1512], ["O", "2i", 0.4865, 0.7491, 0.5368], ["O", "2i", 0.5029, 0.1032, 0.6406]], "relaxed_in": "r²SCAN+rVV10", "starting_structure": "a calculated one from the Materials Cloud three-dimensional crystals database, as copied in the data set Massive Atomic Diversity"}, "ground_state": {"method": "r²SCAN+rVV10", "program": "dft", "energy_above_hull_meV_per_atom": 519, "magnetic_order": "none"}, "notes_on_the_results": {"notes": ["Every transition is moved up by 1.00 eV, which makes the least direct gap 4.12 eV, as in HSE06. The band gap in HSE06 is 3.95 eV, and without phonons nothing is absorbed between the two.", "The transition across r²SCAN+rVV10's least direct gap, at the zone-boundary point k = (0.5, 0.5, 0.5), is weak: its Kane energy 2|p|²/m is 0.07 eV, as a mean over polarisations. That is summed over the 2 transitions within about 0.03 eV of the lowest. The first transition at that point whose mean Kane energy is 1 eV or more lies 1.56 eV higher.", "The polarisations' onsets lie close together: their spread, from where one reaches 1 per μm to where all do, is 0.06 eV.", "Up to 11 eV, the mean ε₂, smoothed by 0.1 eV, has peaks of 1.5 at 4.7 eV, 8.7 at 6.8 eV and 2.1 at 8.8 eV."]}, "run_times": {"this_property": ["HSE06 single point with band energies (38 atoms, 30 k-points, bands at 6 k-points): 34 s on 32 vCPUs (Intel Xeon).", "r²SCAN+rVV10 single point with independent-particle optics (38 atoms, 40 k-points, 190 bands, k·p interpolation between the k-points): 50 s on 16 vCPUs (Intel Xeon).", "r²SCAN+rVV10 single point with independent-particle optics (38 atoms, 40 k-points, 1 k-point for the optics, 56 empty bands): 15 s on 16 vCPUs (AMD EPYC).", "Together these used 35 vCPU-minutes."]}}